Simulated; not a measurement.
{"material": "NiAl(110) on KCl(001) (rock salt structure)", "family": "metal films on oxides and halides", "design": {"metal": "NiAl(110)", "substrate": "KCl(001)"}, "interface": "NiAl(110) on KCl(001) (rock salt structure)", "metal_structure": "caesium chloride", "model": "A clean film on a clean face, at 0 K. It is strained to a common cell with at least six of its atoms to a layer, and never to a smaller one or a multiple of that, even where the two lattices match, so it usually meets the face at many different sites. The work of adhesion is the work to part them, or twice the metal's surface energy if that is less. The contact angle follows from it by the Young–Dupré equation.", "method": "r²SCAN+rVV10 with PAW, in the DFT code. The learned potential PET-MAD searched for the face's reconstruction and the film's placing, and DFT relaxed the lowest that it found, with the ceramic's lower half held and the film's outer layers rigid. There is no dipole correction. Each material's crystal, the ceramic's surface energy and the metal's were calculated once beforehand, and aren't among this design's timed runs. The crystals are from the DFT code, and a surface energy whose method isn't given above is from the DFT code.", "check_against_measurements": {"summary": "The work of adhesion was compared with published wetting, mostly read at second hand (Harding 1970, Ogino 1973, Li 1992, Gladkikh 2015, and others). Nearly all is of liquid drops, whose works were divided by 0.78, the median ratio of the liquids' measured tensions to the calculated surface energies. On 46 pairs, changes were 0.73 J/m² off, against 0.84 for predicting none, but changes of substrate alone were no better than predicting none, and Fe, Co and Ni on silica came out about 1 J/m² too low. So the least change is supported only for a change of metal. A single contact angle, fitted to all pairs, does better, at 0.60. Pairs that reacted in the laboratory were left out, though some are allowed here, such as Ti on MgO. The angle was not scored, and the height and the barrier are unchecked. Three pairs that were found later, on Y₂O₃ and BaTiO₃, were missed by 0.4 to 0.6 J/m², and leave those figures nearly as they are. Only 16 of the listed crystals were compared, so the rest are unchecked, as are films of Sb, Bi and compounds.", "properties": {"work of adhesion": {"bar": "missed, with an error in a change of 0.73 J/m² where at most 0.45 was allowed, and 73% of signs right where 80% were needed", "least_change_taken_as_resolved": "0.8 J/m²"}}, "failed": {"a work of adhesion's change between two substrates": "an error in a change of 0.68 J/m², against a bar of 0.45 and 0.60 for predicting no change"}}, "warnings": ["The film is perfectly ordered, and none of its elements is let gather at a face. Its contact angle is only formal."], "work_of_adhesion_J_per_m2": 0.27, "work_to_part_J_per_m2": 0.27, "work_to_part_before_sides_relax_J_per_m2": 0.28, "work_to_part_by_PET_MAD_J_per_m2": -0.0, "given_back_as_sides_relax_J_per_m2": {"film": 0.01, "ceramic": 0.0}, "contact_angle_degrees": 150, "metal_surface_energy_J_per_m2": 2.0, "ceramic_surface_energy_mean_of_both_faces_J_per_m2": 0.21, "first_layer_above_highest_ceramic_atom_angstrom": 3.41, "first_layer_to_nearest_ceramic_atom": {"Al–K": {"least_angstrom": 3.54, "mean_angstrom": 3.87, "film_atoms": 10, "film_atoms_near_the_least": 5, "near_means_within_angstrom": 0.35}, "Al–Cl": {"least_angstrom": 3.36, "mean_angstrom": 3.79, "film_atoms": 10, "film_atoms_near_the_least": 4, "near_means_within_angstrom": 0.35}, "Ni–K": {"least_angstrom": 3.59, "mean_angstrom": 4.02, "film_atoms": 10, "film_atoms_near_the_least": 3, "near_means_within_angstrom": 0.35}, "Ni–Cl": {"least_angstrom": 3.7, "mean_angstrom": 4.0, "film_atoms": 10, "film_atoms_near_the_least": 6, "near_means_within_angstrom": 0.35}}, "in_the_top_angstrom_of_a_cell_of_the_bare_face": "1 Cl and 1 K", "area_angstrom2": 116.6, "film_principal_strains": [0.0351, -0.0241], "angle_as_laid_between_film_shortest_in_plane_bond_and_face_shortest_repeat_degrees": 10.3, "k_mesh": [3, 2, 1], "electron_barrier_with_HSE06_edges_eV": 3.67, "ceramic_HSE06_gap_on_its_mesh_eV": 6.6, "barrier_range_over_the_middle_atoms_eV": 0.1, "barrier_definition": "The bulk's HSE06 conduction edge, lined up on the electrostatic potential at the slab's middle atoms, less the slab's r²SCAN+rVV10 Fermi level. The range is the span of those atoms' line-ups. That span is between single sites of a thin, relaxed slab, and isn't the mean's error. In 173 test designs the innermost atoms alone moved the mean by at most about 0.25 eV.", "crystals": ["NiAl is indexed in Pm-3m, with a = 2.857 Å, as DFT relaxed it. It started from the Crystallography Open Database's entry 9008802, which PET-MAD relaxed first."], "structure_relaxed_by_PET_MAD": {"cell_angstrom": [[4.409, 8.818, 0.0], [-8.818, 8.818, 0.0], [0.0, 0.0, 27.054]], "elements": ["K", "K", "K", "K", "K", "K", "Cl", "Cl", "Cl", "Cl", "Cl", "Cl", "K", "K", "K", "K", "K", "K", "Cl", "Cl", "Cl", "Cl", "Cl", "Cl", "K", "K", "K", "K", "K", "K", "Cl", "Cl", "Cl", "Cl", "Cl", "Cl", "Al", "Al", "Al", "Al", "Al", "Al", "Al", "Al", "Al", "Al", "Ni", "Ni", "Ni", "Ni", "Ni", "Ni", "Ni", "Ni", "Ni", "Ni", "Al", "Al", "Al", "Al", "Al", "Al", "Al", "Al", "Al", "Al", "Ni", "Ni", "Ni", "Ni", "Ni", "Ni", "Ni", "Ni", "Ni", "Ni", "Al", "Al", "Al", "Al", "Al", "Al", "Al", "Al", "Al", "Al", "Ni", "Ni", "Ni", "Ni", "Ni", "Ni", "Ni", "Ni", "Ni", "Ni", "Al", "Al", "Al", "Al", "Al", "Al", "Al", "Al", "Al", "Al", "Ni", "Ni", "Ni", "Ni", "Ni", "Ni", "Ni", "Ni", "Ni", "Ni"], "positions_angstrom": [[-2.203, 6.613, 5.518], [-2.203, 11.022, 5.518], [-6.612, 6.613, 5.518], [-6.612, 11.022, 5.518], [2.206, 6.613, 5.518], [-2.203, 2.204, 5.518], [-4.409, 4.409, 5.5], [-4.409, 8.818, 5.5], [-4.409, 13.227, 5.5], [-8.818, 8.818, 5.5], [0.0, 4.409, 5.5], [0.0, 8.818, 5.5], [-4.409, 4.409, 8.635], [-4.409, 8.818, 8.635], [-4.409, 13.227, 8.635], [0.0, 0.0, 8.635], [0.0, 4.409, 8.635], [0.0, 8.818, 8.635], [-2.204, 6.613, 8.635], [-2.204, 11.022, 8.635], [-6.613, 6.613, 8.635], [-6.613, 11.022, 8.635], [2.204, 6.613, 8.635], [-2.204, 2.204, 8.635], [-2.198, 6.602, 11.753], [-2.21, 11.018, 11.816], [-2.201, 15.415, 11.766], [-6.623, 11.011, 11.809], [2.198, 6.619, 11.754], [2.208, 11.023, 11.854], [-4.411, 4.397, 11.741], [-4.391, 8.813, 11.765], [-4.439, 13.223, 11.749], [0.004, -0.009, 11.755], [-0.012, 4.4, 11.756], [0.011, 8.824, 11.761], [-0.704, 21.026, 15.446], [-2.923, 16.631, 15.475], [-2.05, 23.672, 15.496], [-4.256, 19.268, 15.449], [-7.782, 17.51, 15.434], [-5.561, 21.91, 15.44], [-9.089, 20.153, 15.457], [-6.892, 24.571, 15.498], [-1.605, 13.982, 15.474], [0.588, 18.398, 15.429], [-2.688, 11.76, 15.63], [-0.499, 16.184, 15.623], [-4.028, 14.433, 15.615], [-1.833, 18.851, 15.633], [-5.361, 17.06, 15.617], [-3.126, 21.45, 15.617], [-6.671, 19.715, 15.625], [-4.471, 24.125, 15.632], [-7.982, 22.359, 15.613], [-5.803, 26.788, 15.622], [-3.367, 13.102, 17.518], [-1.162, 17.509, 17.521], [-4.69, 15.744, 17.523], [-2.487, 20.156, 17.532], [-6.012, 18.382, 17.52], [-3.806, 22.789, 17.519], [-7.336, 21.042, 17.522], [-5.131, 25.451, 17.522], [-8.655, 23.678, 17.522], [-6.452, 28.087, 17.531], [-0.058, 19.712, 17.57], [-2.262, 15.303, 17.584], [-1.375, 22.353, 17.574], [-3.588, 17.947, 17.57], [-7.12, 16.183, 17.578], [-4.913, 20.591, 17.568], [-8.432, 18.829, 17.566], [-6.224, 23.237, 17.577], [-9.758, 21.477, 17.571], [-7.561, 25.888, 17.572], [-0.72, 21.034, 19.533], [-2.924, 16.625, 19.533], [-2.042, 23.679, 19.533], [-4.247, 19.27, 19.533], [-7.774, 17.507, 19.533], [-5.569, 21.916, 19.533], [-9.096, 20.152, 19.533], [-6.892, 24.561, 19.533], [-1.601, 13.98, 19.533], [0.603, 18.389, 19.533], [-2.704, 11.775, 19.533], [-0.499, 16.184, 19.533], [-4.026, 14.421, 19.533], [-1.822, 18.83, 19.533], [-5.349, 17.066, 19.533], [-3.144, 21.475, 19.533], [-6.672, 19.711, 19.533], [-4.467, 24.12, 19.533], [-7.994, 22.357, 19.533], [-5.79, 26.766, 19.533], [-3.365, 13.098, 21.554], [-1.16, 17.507, 21.554], [-4.688, 15.743, 21.554], [-2.483, 20.152, 21.554], [-6.01, 18.389, 21.554], [-3.806, 22.798, 21.554], [-7.333, 21.034, 21.554], [-5.128, 25.443, 21.554], [-8.656, 23.679, 21.554], [-6.451, 28.088, 21.554], [-0.058, 19.711, 21.554], [-2.263, 15.302, 21.554], [-1.381, 22.357, 21.554], [-3.585, 17.948, 21.554], [-7.112, 16.184, 21.554], [-4.908, 20.593, 21.554], [-8.435, 18.83, 21.554], [-6.231, 23.238, 21.554], [-9.758, 21.475, 21.554], [-7.553, 25.884, 21.554]]}, "structure_relaxed_by_DFT": {"cell_angstrom": [[4.409, 8.818, 0.0], [-8.818, 8.818, 0.0], [0.0, 0.0, 27.054]], "elements": ["K", "K", "K", "K", "K", "K", "Cl", "Cl", "Cl", "Cl", "Cl", "Cl", "K", "K", "K", "K", "K", "K", "Cl", "Cl", "Cl", "Cl", "Cl", "Cl", "K", "K", "K", "K", "K", "K", "Cl", "Cl", "Cl", "Cl", "Cl", "Cl", "Al", "Al", "Al", "Al", "Al", "Al", "Al", "Al", "Al", "Al", "Ni", "Ni", "Ni", "Ni", "Ni", "Ni", "Ni", "Ni", "Ni", "Ni", "Al", "Al", "Al", "Al", "Al", "Al", "Al", "Al", "Al", "Al", "Ni", "Ni", "Ni", "Ni", "Ni", "Ni", "Ni", "Ni", "Ni", "Ni", "Al", "Al", "Al", "Al", "Al", "Al", "Al", "Al", "Al", "Al", "Ni", "Ni", "Ni", "Ni", "Ni", "Ni", "Ni", "Ni", "Ni", "Ni", "Al", "Al", "Al", "Al", "Al", "Al", "Al", "Al", "Al", "Al", "Ni", "Ni", "Ni", "Ni", "Ni", "Ni", "Ni", "Ni", "Ni", "Ni"], "positions_angstrom": [[-2.203, 6.613, 5.518], [-2.203, 11.022, 5.518], [-6.612, 6.613, 5.518], [-6.612, 11.022, 5.518], [2.206, 6.613, 5.518], [-2.203, 2.204, 5.518], [-4.409, 4.409, 5.5], [-4.409, 8.818, 5.5], [-4.409, 13.227, 5.5], [-8.818, 8.818, 5.5], [0.0, 4.409, 5.5], [0.0, 8.818, 5.5], [-4.409, 4.409, 8.635], [-4.409, 8.818, 8.635], [-4.409, 13.227, 8.635], [0.0, 0.0, 8.635], [0.0, 4.409, 8.635], [0.0, 8.818, 8.635], [-2.204, 6.613, 8.635], [-2.204, 11.022, 8.635], [-6.613, 6.613, 8.635], [-6.613, 11.022, 8.635], [2.204, 6.613, 8.635], [-2.204, 2.204, 8.635], [-2.185, 6.618, 11.7], [-2.188, 11.05, 11.759], [-2.189, 15.438, 11.707], [-6.623, 11.019, 11.754], [2.221, 6.615, 11.698], [2.205, 11.024, 11.768], [-4.415, 4.42, 11.743], [-4.352, 8.856, 11.833], [-4.436, 13.212, 11.767], [0.028, 0.005, 11.752], [-0.033, 4.404, 11.778], [0.05, 8.822, 11.807], [-0.697, 21.035, 15.119], [-2.934, 16.638, 15.173], [-2.056, 23.67, 15.209], [-4.264, 19.261, 15.135], [-7.799, 17.513, 15.098], [-5.554, 21.908, 15.118], [-9.091, 20.147, 15.149], [-6.901, 24.562, 15.212], [-1.608, 13.959, 15.171], [0.57, 18.374, 15.076], [-2.691, 11.729, 15.352], [-0.515, 16.165, 15.354], [-4.031, 14.437, 15.348], [-1.843, 18.862, 15.352], [-5.374, 17.063, 15.34], [-3.123, 21.435, 15.345], [-6.675, 19.71, 15.353], [-4.478, 24.125, 15.36], [-7.984, 22.346, 15.335], [-5.822, 26.788, 15.344], [-3.366, 13.092, 17.207], [-1.173, 17.506, 17.209], [-4.698, 15.745, 17.219], [-2.487, 20.151, 17.231], [-6.021, 18.38, 17.216], [-3.806, 22.786, 17.211], [-7.335, 21.036, 17.217], [-5.143, 25.448, 17.215], [-8.659, 23.667, 17.218], [-6.459, 28.078, 17.23], [-0.062, 19.704, 17.249], [-2.27, 15.298, 17.268], [-1.374, 22.343, 17.256], [-3.6, 17.952, 17.253], [-7.133, 16.189, 17.263], [-4.912, 20.586, 17.252], [-8.441, 18.826, 17.25], [-6.225, 23.228, 17.263], [-9.758, 21.462, 17.254], [-7.578, 25.891, 17.254], [-0.726, 21.03, 19.212], [-2.93, 16.621, 19.212], [-2.049, 23.675, 19.212], [-4.253, 19.266, 19.212], [-7.78, 17.503, 19.212], [-5.576, 21.912, 19.212], [-9.103, 20.148, 19.212], [-6.898, 24.557, 19.212], [-1.608, 13.976, 19.212], [0.597, 18.384, 19.212], [-2.71, 11.771, 19.212], [-0.505, 16.18, 19.212], [-4.033, 14.416, 19.212], [-1.828, 18.825, 19.212], [-5.355, 17.062, 19.212], [-3.151, 21.471, 19.212], [-6.678, 19.707, 19.212], [-4.474, 24.116, 19.212], [-8.001, 22.352, 19.212], [-5.796, 26.761, 19.212], [-3.371, 13.094, 21.232], [-1.167, 17.503, 21.232], [-4.694, 15.739, 21.232], [-2.49, 20.148, 21.232], [-6.017, 18.384, 21.232], [-3.812, 22.793, 21.232], [-7.339, 21.03, 21.232], [-5.135, 25.439, 21.232], [-8.662, 23.675, 21.232], [-6.458, 28.084, 21.232], [-0.065, 19.707, 21.232], [-2.269, 15.298, 21.232], [-1.387, 22.352, 21.232], [-3.592, 17.944, 21.232], [-7.119, 16.18, 21.232], [-4.914, 20.589, 21.232], [-8.442, 18.825, 21.232], [-6.237, 23.234, 21.232], [-9.764, 21.471, 21.232], [-7.56, 25.88, 21.232]]}, "run_times": ["search of a film's placings with PET-MAD (116 atoms): 86 s on 16 vCPUs (AMD EPYC).", "r²SCAN+rVV10 relaxation of a slab, 5 runs (36 to 116 atoms): 39 to 401 s each on 16 vCPUs (AMD EPYC, Intel Xeon).", "r²SCAN+rVV10 relaxation of a joined cell (116 atoms): 253 s on 16 vCPUs (AMD EPYC).", "r²SCAN+rVV10 relaxation of a bare slab, 2 runs (36 atoms): 48 to 66 s each on 16 vCPUs (AMD EPYC, Intel Xeon).", "r²SCAN+rVV10 relaxation of a bare film in the DFT code, 2 runs (80 atoms): 76 to 193 s each on 16 vCPUs (AMD EPYC, Intel Xeon).", "r²SCAN+rVV10 single point of a crystal (2 atoms): 3 s on 16 vCPUs (AMD EPYC).", "HSE06 single point of a crystal (2 atoms): 6 s on 16 vCPUs (AMD EPYC).", "r²SCAN+rVV10 single point of a joined cell (116 atoms): 43 s on 16 vCPUs (AMD EPYC)."]}